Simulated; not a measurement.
{"series": "Guests making the same hops into vacancies of amorphous W₂N, in which only the guest changes", "guest": "K", "host": "amorphous W₂N", "what": "One K atom on a site of W, hopping into a vacancy of that site's element beside it. A real glass needn't diffuse by vacancies, which can close up, above all when it's warm.", "method": "Plane-wave PAW DFT in our DFT code, in neutral cells at the host's own lattice, with a Gaussian smearing of 0.1 eV and no vibrational terms. r²SCAN relaxed the atoms to about 0.025 eV/Å, and ran climbing-image elastic bands to 0.06, at the one k-point (¼, ¼, ¼) and without the program's default test that a top has only one unstable direction. Its energies are single points with a search for lower electronic states, on a shifted 2×2×2 mesh, with a smooth cutoff centred on 510 eV, and are extrapolated to no smearing. PBEsol and RPBE have the same structures, scaled to the host's volume in that functional, with no relaxation or search of their own, so a very low barrier can come out negative. They start from r²SCAN's state, or for a foreign guest from V to Ni afresh, with a moment on it.", "search": "The learned potential PET-MAD-S 1.6 tried 24 random vacancies, each with up to three of its nearest like atoms. 23 stayed open at both ends of a hop with a barrier, and each took its easiest such hop. r²SCAN ran 12 of them for the host's own atom, and these are among those that it confirmed. So they aren't a fair sample of all its sites, and probably favour that atom over a guest. A guest starts from that atom's band. The potential also relaxed three bowed paths for it, and r²SCAN ran the lowest that went another way, if that was about as low. Other neighbours' hops, and the vacancy's way back round the guest, weren't tried.", "definitions": "The substitution energy is that of exchanging a host atom for the guest, with both elements as reservoirs. It and the binding count from any lower state to which the host relaxed once its atom was put back (host_settled_by_eV). A vacancy's formation energy is against its own element too. The binding is positive where the guest makes the vacancy cheaper to form. The barrier is the path's top over its start. The activation over the host's own atom is the guest's barrier, less that atom's on the same hop and less the binding. An element's reference is its crystal, relaxed in each functional: body-centred cubic K; body-centred cubic W. A rate is (kT/h) exp(−barrier/kT), with that prefactor assumed, for a guest that is already at the start. It ignores the hop back, and so is no rate of diffusion. Neighbours lie within 0.45 Å of the sum of the two covalent radii. Charges and volumes are Bader's, and are null where the program warned of unstable basins at or beside the guest, and for Be, whose charges proved erratic. Moments are Hirshfeld's, and in a host that is otherwise no magnet a small one on the cell alone may be an artefact. atoms_near lists those within 3.6 Å of the guest, by their x, y and z from it in Å. band is at the one k-point, and gives each image's distance of the guest from its start in Å, and its energy in eV. Of the other bands, an unfinished one was usually stopped as too high, so its top is no saddle, and one to no well ends under 0.05 eV below its top. band's_warnings are the program's own codes. estimated_change_at_a_relaxed_volume_eV comes from the pressures and the bulk modulus, and isn't included in any value.", "lab_check": "This sort of host hasn't been checked. In metallic glasses, changes between guests in the main method's mean activation over the host's own atom missed those in measured activation energies of diffusion by 105% of their size.", "known_errors": "Sites differ, and one guest's barriers in one host scatter by a median 60% of their mean. A missed path leaves a barrier too high. Twice as many bowed paths from another seed moved 48 barriers by a mean of 0.000 eV (0.0% of their mean size). Going from the one k-point to the mesh moved 1309 barriers of voids and vacancies by a mean of 0.05 eV (5% of their mean size), and a 3×3×3 mesh then moved 16 voids' barriers by a mean of 0.02 eV (1% of their mean size). VASP's r²SCAN, on the same structures, differed from 23 barriers by a mean of 0.005 eV (0.5% of their mean size). The test of a top's order left 13 voids' barriers unchanged, 12 of them in metallic glasses. Three more, in trial cells of nitrides, gave no comparison, as the repeat found a lower start. No larger cell was tried.", "the_host": {"cells": "3 periodic cells with no surface, chosen from four or five for a low energy and no strong Bragg peak, though so small a cell can be partly ordered or demixed. Learned potentials quenched them from the melt (PET-MAD-S 1.6 at about 300 K/ps), with springs to keep hot anions from pairing. The learned PET-MAD-S 1.6 annealed each briefly and kept whichever of 520 or more local disturbances, swaps of unlike atoms among them, lowered it, and r²SCAN relaxed it to about zero stress. Such a glass can still settle further, and a deposited film can be more porous, less pure or crystalline.", "atoms_in_a_cell": {"N": 36, "W": 72}, "in_r²SCAN_without_spin": {"density_g_cm3": 16.05, "one_cell's_rough_bulk_modulus_GPa": 280, "states_at_the_Fermi_level_per_eV_and_atom": 0.44, "mean_Bader_charges_e": {"N": -1.51, "W": 0.76}}}, "over_the_hops": {"on_W_sites": {"substitution_energy_eV": {"count": 4, "mean": {"r²SCAN": 5.18, "PBEsol": 5.11, "RPBE": 5.32}, "r²SCAN's_range": [3.88, 6.15], "r²SCAN's_standard_error": 0.5, "methods'_agreement_beyond_0.05_eV": {"on_each_member's_sign": {"agree": 4, "disagree": 0}, "on_each_pair's_order": {"agree": 6, "disagree": 0}}}, "binding_to_the_vacancy_eV": null, "barrier_eV": null, "activation_over_the_host's_own_atom_eV": null}}, "hops": [{"hop": 1, "cell": 1, "between_sites_of": "W", "no_barrier": "From both sites the guest relaxed to within 1 Å of one place, so it makes no hop between them.", "no_binding": "The guest's places with and without the vacancy are 3.7 Å apart, so the difference between two sites would count as binding.", "doubts": ["At the start, the guest lies over 1 Å from its place in the hop of the host's own atom."], "substitution_energy_eV": {"r²SCAN": 5.77, "PBEsol": 5.57, "RPBE": 5.9}, "barrier_of_the_host's_own_atom_eV": {"r²SCAN": 1.27, "PBEsol": 1.15, "RPBE": 1.23}, "vacancy's_formation_energy_with_no_guest_eV": {"r²SCAN": 0.19, "PBEsol": 0.34, "RPBE": 0.08}, "in_r²SCAN": {"with_no_vacancy": {"distance_from_the_site_Å": 0.2, "neighbours": {"N": {"count": 2, "shortest_Å": 2.4, "mean_Å": 2.4}, "W": {"count": 13, "shortest_Å": 2.6, "mean_Å": 3.06}}, "charge_e": 0.44, "volume_Å³": 11.9, "moment_μB": 0.0, "cell's_moment_μB": 0.4}, "at_the_start": {"neighbours": {"N": {"count": 6, "shortest_Å": 2.43, "mean_Å": 2.6}, "W": {"count": 13, "shortest_Å": 2.83, "mean_Å": 3.47}}, "charge_e": 0.69, "volume_Å³": 14.2, "moment_μB": 0.0}}}, {"hop": 2, "cell": 1, "between_sites_of": "W", "no_barrier": "From both sites the guest relaxed to within 1 Å of one place, so it makes no hop between them.", "no_binding": "The guest's places with and without the vacancy are 1.1 Å apart, so the difference between two sites might count as binding.", "substitution_energy_eV": {"r²SCAN": 6.15, "PBEsol": 5.88, "RPBE": 6.25}, "barrier_of_the_host's_own_atom_eV": {"r²SCAN": 1.78, "PBEsol": 1.6, "RPBE": 1.62}, "vacancy's_formation_energy_with_no_guest_eV": {"r²SCAN": 1.09, "PBEsol": 1.42, "RPBE": 1.06}, "in_r²SCAN": {"with_no_vacancy": {"distance_from_the_site_Å": 0.5, "neighbours": {"N": {"count": 1, "shortest_Å": 2.6, "mean_Å": 2.6}, "W": {"count": 14, "shortest_Å": 2.48, "mean_Å": 3.14}}, "charge_e": 0.46, "volume_Å³": 12.6, "moment_μB": 0.0}, "at_the_start": {"neighbours": {"N": {"count": 1, "shortest_Å": 3.03, "mean_Å": 3.03}, "W": {"count": 17, "shortest_Å": 2.5, "mean_Å": 3.41}}, "charge_e": 0.52, "volume_Å³": 14.0, "moment_μB": 0.0, "atoms_near": "W -1.03 1.19 1.93; W 1.40 0.87 -2.09; W -0.16 -1.31 -2.60; N 2.33 1.88 -0.46; W 2.62 -1.55 -0.46; W -1.51 -1.91 1.89; W 0.81 2.99 0.37; W 0.34 -3.21 -0.35; W -2.34 -2.32 -0.68; N -2.09 2.33 -1.64; W -3.42 0.30 1.04"}}}, {"hop": 3, "cell": 2, "between_sites_of": "W", "no_barrier": "The guest hardly rests at its start, as its path rises by under 0.05 eV, on the band or in the single points.", "no_binding": "The pair falls from its start with hardly any barrier, so that is no resting place.", "substitution_energy_eV": {"r²SCAN": 3.88, "PBEsol": 4.17, "RPBE": 4.09}, "barrier_of_the_host's_own_atom_eV": {"r²SCAN": 2.74, "PBEsol": 2.79, "RPBE": 2.66}, "vacancy's_formation_energy_with_no_guest_eV": {"PBEsol": 0.62, "RPBE": 0.01}, "host_settled_by_eV": {"r²SCAN": 0.2}, "in_r²SCAN": {"with_no_vacancy": {"distance_from_the_site_Å": 0.6, "neighbours": {"N": {"count": 4, "shortest_Å": 2.39, "mean_Å": 2.57}, "W": {"count": 15, "shortest_Å": 2.81, "mean_Å": 3.32}}, "charge_e": 0.59, "volume_Å³": 13.1, "moment_μB": 0.0}, "at_the_start": {"neighbours": {"N": {"count": 4, "shortest_Å": 2.36, "mean_Å": 2.62}, "W": {"count": 14, "shortest_Å": 2.75, "mean_Å": 3.39}}, "charge_e": 0.63, "volume_Å³": 13.9, "moment_μB": 0.0, "atoms_near": "N -0.36 1.19 -2.01; N 0.32 -0.84 2.27; W 0.26 -0.59 -2.67; N -1.96 -1.87 0.53; N 2.23 -1.86 -0.22; W 2.31 -1.07 1.62; W -1.58 -1.27 2.24; W -2.18 1.33 1.69; W -0.81 -2.86 -0.93; N -1.45 -1.73 -2.28; W -1.03 2.84 -1.15; W 0.60 1.06 3.01; W 3.14 -0.09 -0.98; W 0.21 3.16 1.32; W 2.64 1.83 1.44"}}}, {"hop": 4, "cell": 3, "between_sites_of": "W", "no_barrier": "From both sites the guest relaxed to within 1 Å of one place, so it makes no hop between them.", "no_binding": "The guest's places with and without the vacancy are 1.9 Å apart, so the difference between two sites would count as binding.", "doubts": ["At the start, the guest lies over 1 Å from its place in the hop of the host's own atom.", "Some of these results are doubtful; see the notes after them."], "substitution_energy_eV": {"r²SCAN": 4.9, "PBEsol": 4.83, "RPBE": 5.03}, "barrier_of_the_host's_own_atom_eV": {"r²SCAN": 0.93, "PBEsol": 0.78, "RPBE": 0.89}, "vacancy's_formation_energy_with_no_guest_eV": {"PBEsol": 1.9, "RPBE": 1.42}, "host_settled_by_eV": {"r²SCAN": 0.47}, "in_r²SCAN": {"with_no_vacancy": {"distance_from_the_site_Å": 0.3, "neighbours": {"N": {"count": 2, "shortest_Å": 2.81, "mean_Å": 2.93}, "W": {"count": 15, "shortest_Å": 2.51, "mean_Å": 3.27}}, "charge_e": 0.51, "volume_Å³": 13.4, "moment_μB": 0.0}, "at_the_start": {"neighbours": {"N": {"count": 3, "shortest_Å": 2.49, "mean_Å": 2.77}, "W": {"count": 16, "shortest_Å": 2.81, "mean_Å": 3.49}}, "charge_e": 0.62, "volume_Å³": 14.7, "moment_μB": 0.0, "atoms_near": "N -1.69 1.66 -0.75; N 1.18 2.23 -0.90; W -0.79 1.27 2.37; W -0.85 -1.60 2.26; W 1.58 0.81 -2.30; W 0.50 -1.70 -2.51; W 0.56 -3.05 0.02; N -2.94 -0.91 -0.64; W 2.92 1.51 0.10; W -0.67 2.79 -1.92; N -0.97 3.14 1.20; W -2.27 -2.72 -0.01; W -3.22 -0.47 1.51"}}, "notes_on_the_results": {"doubts": ["The host settled by 0.5 eV around this guest, so its cell is no longer quite the one that other guests met."]}}], "run_times": ["r²SCAN relaxations and elastic bands in our DFT code, for a hop into a vacancy, 4 runs (107 atoms): 28 to 108 s each on one H200.", "searches for lower electronic states, and single points in r²SCAN, PBEsol and RPBE, in our DFT code, 7 runs (107 to 108 atoms): 32 to 92 s each on one H200.", "a search for paths on the learned potential PET-MAD-S 1.6, 4 runs (107 atoms): 38 to 481 s each on 4 vCPUs (AMD EPYC).", "r²SCAN relaxations and elastic bands in our DFT code, for a hop into a vacancy, 4 runs (107 atoms): 428 to 1,439 s each on 16 vCPUs (AMD EPYC 9755, Intel Xeon).", "searches for lower electronic states, and single points in r²SCAN, PBEsol and RPBE, in our DFT code, 4 runs (107 atoms): 35 to 106 s each on one H100.", "r²SCAN relaxations in our DFT code, of a guest on the host's site, 4 runs (108 atoms): 194 to 383 s each on 8 vCPUs (AMD EPYC).", "searches for lower electronic states, and single points in r²SCAN, PBEsol and RPBE, in our DFT code, 6 runs (108 atoms): 656 to 2,544 s each on 16 vCPUs (AMD EPYC, AMD EPYC 9755, Intel Xeon).", "r²SCAN relaxation of an element's crystal in our DFT code, 2 runs (1 atoms): 8 to 9 s each on 8 vCPUs (AMD EPYC).", "PBEsol relaxation of an element's crystal in our DFT code, 2 runs (1 atoms): 7 s each on 8 vCPUs (AMD EPYC).", "RPBE relaxation of an element's crystal in our DFT code, 2 runs (1 atoms): 8 s each on 8 vCPUs (AMD EPYC)."]}